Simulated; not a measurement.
{"subject": "Diffusion of one Zr adatom on monolayer 1T-PtS₂", "series": ["Adatoms on monolayer 1T-PtS₂, in which the adatom changes", "Zr adatoms on free-standing monolayers, in which the monolayer changes"], "substrate": "The cell has Pt₁₆S₃₂ and one adatom, in 14.09 × 14.09 Å at 60°, and is 18.0 Å high. The sheet is free-standing, with no atom held, and its unstrained r²SCAN+rVV10 lattice constant is 3.523 Å. The clean slab was relaxed in each semilocal method, also from one random shake, which found nothing lower by over 0.02 eV.", "method": {"r²SCAN+rVV10": "Plane-wave PAW in the DFT code, with a cutoff of 570 eV (the middle of a smooth one), 2 × 2 k-points centred on Γ, Gaussian smearing of 0.01 eV extrapolated to zero, and a dipole correction. Spin is collinear, with a free moment. Each site and saddle is converged to 0.03 eV/Å on DFT's own forces, and each saddle's DFT curvature along its path is negative or nearly zero, unless a doubt says otherwise. Forces had an SCF tolerance of 1e-6 eV an atom, which is looser than the default. Each energy had the default, and the program's search for lower electronic states.", "rev-vdW-DF2": "Converged in the same way at its own lattice constant (+0.8%), with a cutoff of 420 eV. Its points began at r²SCAN+rVV10's, and it had no search of its own for other sites or paths.", "PBEsol": "Converged in the same way at its own lattice constant (+0.3%), with a cutoff of 420 eV. Its points began at r²SCAN+rVV10's, and it had no search of its own for other sites or paths.", "HSE06+D3(BJ)": "Single points on r²SCAN+rVV10's structures, at 420 eV, with the search for lower electronic states. D3 has its published weights, under which its coefficients can jump along a path, so the barriers are HSE06's without it. Only each route's highest saddle was repeated.", "search": "The learned potential PET-MAD-S v1.6.0, corrected to this case's 27 r²SCAN+rVV10 points, proposed the structures. From 8 unlike places it found 5 sites and traced 38 paths between sites. Exchange with the surface's atoms isn't covered. Every energy here is DFT's, but which sites a saddle joins, and the stability of each point in other directions, rest on that corrected potential.", "left_out": "The energies have no zero-point or thermal part, and no spin–orbit coupling. The cell is neutral, and the surface has no defects but those named."}, "known_errors": ["Against 87 measured barriers on flat faces, mostly of metals, r²SCAN+rVV10's median error is 26% (0.08 eV), more often too high than too low, which misses our mark of 20%. Between cases that share an adatom or a substrate and differ by over 0.1 eV, it has the right order in 169 of 186 pairs, with a mean error of 47% of the mean difference. The measurements have errors too, and those of different laboratories sometimes differ severalfold. Only 9 of them aren't on metals (Ge(001), Si(001), TiO2(110), graphene), and there the median error is 31% (0.09 eV), or 26% in PBEsol.", "Against 26 measured adsorption energies of metal atoms, nearly all on metals, r²SCAN+rVV10's median error is 26% (0.53 eV; always guessing the measured median gives 15%), and it binds too strongly in 21. That misses our mark of 10%.", "A harder search from other starts, begun on another potential, was made for 10 random cases of this sort. It changed 1 of 8 barriers by over 0.03 eV (+0.03 eV), and 1 more had a value in only one of the searches. Rearranged structures are only met by chance, and it met one over 0.1 eV below the usual search's lowest in none of those cases. In one its lowest site was 0.4 eV (15%) higher.", "In 5 random cases on sheets, a wider cell changed barriers by a mean of 0.01 eV (2% of their mean size) and at most 0.02 eV, and adsorption energies by a mean of 0.03 eV (1% of their mean size) and at most 0.08 eV. In 1 case the larger cell gave no barrier."], "meanings": "An adsorption energy is from the clean slab and the free atom, and is negative where the atom binds. A barrier for hopping is the highest saddle on the lowest route that was found from the adatom's lowest site to a copy of it, less that site's energy. A structure counts as rearranged, and not as a site, if an atom of the slab has left its place, or if the adatom lies over 2 Å below where it would touch the slab from above (by covalent radii).", "doubts": ["Some of these results are doubtful; see the notes after them."], "energies_eV": {"barrier for hopping, in the easiest direction": {"r²SCAN+rVV10": 1.183, "rev-vdW-DF2": 1.217, "PBEsol": 1.358, "HSE06": 1.432}, "adsorption energy": {"r²SCAN+rVV10": -5.486, "rev-vdW-DF2": -5.898, "PBEsol": -6.266, "HSE06+D3(BJ)": -6.032}, "adsorption energy in the rearranged structure": {"r²SCAN+rVV10": -7.691}}, "agreement_between_methods": ["The barrier for hopping spans 0.249 eV among these 4 methods, or 19% of their mean size.", "The adsorption energy spans 0.780 eV among these 4 methods, or 13% of their mean size.", "They agree on the sign of each energy that more than one of them gives."], "routes_in_r²SCAN+rVV10": {"barrier for hopping, in the easiest direction": "Routes of this height span the whole plane. On the corrected potential one of them has 6 moves, of 0.3, 0.9, 1.1, 1.1, 0.9 and 0.3 Å, and advances by (-1.8, -3.0) Å."}, "sites_and_saddles_in_r²SCAN+rVV10": {"lowest site": {"nearest_neighbours_A": "1 S at 2.44, 2 S at 2.49, 1 S at 2.61, 2 Pt at 2.72, 1 Pt at 2.75", "height_over_the_clean_slab's_outermost_atom_A": 0.5, "most_displaced_atom_of_the_slab": "S, by 0.90 Å, with its neighbours 2 Pt at 2.42, 1 Zr at 2.49 Å", "adatom's_Bader_charge_e": 1.96, "adatom's_Hirshfeld_moment_muB": 0.0, "highest_filled_and_lowest_empty_level_at_the_sampled_k_points_from_the_vacuum_eV": {"r²SCAN+rVV10": [-5.17, -4.6], "HSE06+D3(BJ)": [-5.46, -4.35]}, "atoms_around_the_adatom_A": "Zr 0.00 0.00 0.00; S 2.05 -1.18 -0.60; S -0.60 2.41 0.09; S -2.39 -0.68 0.09; S -0.15 0.09 -2.61; Pt 1.86 0.95 -1.74; Pt 0.11 -2.08 -1.74; Pt -2.04 1.18 -1.41; S 3.60 1.96 -0.57; S 0.11 -4.10 -0.57"}, "saddle of the hop": {"energy_over_the_lowest_site_eV": 1.183, "nearest_neighbours_A": "1 S at 2.38, 1 S at 2.48, 1 Pt at 2.51, 1 S at 2.60", "height_over_the_clean_slab's_outermost_atom_A": 1.03, "most_displaced_atom_of_the_slab": "S, by 0.82 Å", "adatom's_Bader_charge_e": 1.74, "adatom's_Hirshfeld_moment_muB": 0.35, "highest_filled_and_lowest_empty_level_at_the_sampled_k_points_from_the_vacuum_eV": {"r²SCAN+rVV10": [-4.51, -4.26], "HSE06+D3(BJ)": [-4.74, -4.0]}, "adatom's_rough_share_of_the_motion_along_the_path": 0.34, "atoms_around_the_adatom_A": "Zr 0.00 0.00 0.00; S -2.18 0.78 -0.55; S 2.16 0.52 -1.11; Pt 0.35 -0.50 -2.44; S 0.26 -2.41 -0.94; S 0.25 3.26 -0.77; Pt -1.61 2.57 -2.10; S 0.12 1.57 -3.44; Pt 1.99 2.57 -2.26; S -1.57 -1.38 -3.40; Pt -3.40 -0.43 -2.18"}, "rearranged structure": {"energy_over_the_lowest_site_eV": -2.205, "place": "beneath the surface", "nearest_neighbours_A": "2 S at 2.45, 1 Pt at 2.52, 1 S at 2.52, 1 S at 2.61", "height_over_the_clean_slab's_outermost_atom_A": -0.91, "most_displaced_atom_of_the_slab": "Pt, by 2.06 Å, with its neighbours 2 S at 2.24, 1 Zr at 2.52 Å", "adatom's_Bader_charge_e": 2.1, "adatom's_Hirshfeld_moment_muB": 0.0, "highest_filled_and_lowest_empty_level_at_the_sampled_k_points_from_the_vacuum_eV": {"r²SCAN+rVV10": [-5.97, -4.87]}, "atoms_around_the_adatom_A": "Zr 0.00 0.00 0.00; S -2.02 0.75 1.18; S 2.02 0.75 1.18; Pt 0.00 -1.14 -2.25; S 0.00 1.91 -1.64; S 0.00 -2.43 0.94; Pt -1.77 2.73 -0.23; Pt 1.77 2.73 -0.23; S -2.17 -1.57 -1.90; S 2.17 -1.57 -1.90; Pt -3.55 -0.34 -0.33; Pt 3.56 -0.34 -0.34; Pt -1.80 -3.40 -0.36; Pt 1.80 -3.40 -0.36; S 0.00 3.75 1.02"}}, "clean_surface": {"band_edges_on_a_Γ_centred_3x3_mesh_from_the_vacuum_eV": {"r²SCAN+rVV10": [-6.68, -4.6], "HSE06+D3(BJ)": [-7.04, -4.33]}, "the_same_at_the_k_points_of_the_adatom's_runs,_which_can_miss_the_edges": {"r²SCAN+rVV10": [-6.68, -4.6], "HSE06+D3(BJ)": [-7.08, -4.33]}}, "free_atom": {"moment_muB": {"r²SCAN+rVV10": 4.0, "rev-vdW-DF2": 2.0, "PBEsol": 4.0, "HSE06+D3(BJ)": 4.0}, "note": "Each is that method's lowest state, while the real atom has 2 unpaired electrons (by ASE's table)."}, "notes_on_the_results": {"doubts": ["The search met a structure in which the atom has gone beneath the surface, or displaced or reacted with its atoms, and which is 2.21 eV lower in r²SCAN+rVV10. So any barriers are those of a metastable adatom, and the barrier to that structure, which wasn't calculated, may be lower.", "In r²SCAN+rVV10 a path between sites that is lower than the hop leads down into a rearranged structure, on the corrected potential. It wasn't counted as a hop, so the atom may well sink or react before it hops, and no rates are given.", "For the saddle of the hop, the program warned in r²SCAN+rVV10 of cancelled moments."]}, "run_times": ["r²SCAN+rVV10 scan of a sheet's lattice constant in the DFT code (3 atoms): 19 s on 8 vCPUs (AMD EPYC).", "r²SCAN+rVV10 relaxation of a clean slab (48 atoms): 124 s on 16 vCPUs (AMD EPYC).", "search for sites and paths on the learned potential PET-MAD-S v1.6.0 (49 atoms): 106 s on 8 vCPUs (AMD EPYC).", "r²SCAN+rVV10 single points that steer the search in the DFT code, 8 runs (49 atoms): 12 to 24 s each on one H100.", "search for sites and paths on the learned potential PET-MAD-S v1.6.0, corrected to the DFT points so far (49 atoms): 9,281 s on 8 vCPUs (Intel Xeon).", "search for sites and paths on the learned potential PET-MAD-S v1.6.0, corrected to the DFT points so far, 3 runs (49 atoms): 7,174 to 17,492 s each on 16 vCPUs (AMD EPYC).", "r²SCAN+rVV10 points that settle a minimum, and its search for lower states, in the DFT code, 2 runs (49 atoms): 43 to 46 s each on one H100.", "r²SCAN+rVV10 points that settle a saddle, and its search for lower states, in the DFT code (49 atoms): 63 s on one H100.", "r²SCAN+rVV10 single point of a clean slab, with the search for lower states, in the DFT code (48 atoms): 245 s on 16 vCPUs (AMD EPYC 9755).", "r²SCAN+rVV10 states of a free atom in the DFT code (1 atoms): 752 s on 8 vCPUs (AMD EPYC).", "r²SCAN+rVV10 single point of a clean slab, for its band edges, in the DFT code (48 atoms): 8 s on one H100.", "rev-vdW-DF2 scan of a sheet's lattice constant in the DFT code (3 atoms): 51 s on 8 vCPUs (Intel Xeon).", "rev-vdW-DF2 relaxation of a clean slab, 2 runs (48 atoms): 15 to 245 s each on 16 vCPUs (Intel Xeon).", "rev-vdW-DF2 single point of a clean slab, with the search for lower states, in the DFT code (48 atoms): 75 s on 16 vCPUs (AMD EPYC 9755).", "rev-vdW-DF2 states of a free atom in the DFT code (1 atoms): 60 s on 8 vCPUs (AMD EPYC).", "rev-vdW-DF2 points that settle a minimum, and its search for lower states, in the DFT code (49 atoms): 37 s on one H100.", "rev-vdW-DF2 points that settle a saddle, and its search for lower states, in the DFT code (49 atoms): 83 s on one H100.", "PBEsol scan of a sheet's lattice constant in the DFT code (3 atoms): 34 s on 8 vCPUs (Intel Xeon).", "PBEsol relaxation of a clean slab, 2 runs (48 atoms): 13 to 53 s each on 16 vCPUs (AMD EPYC, Intel Xeon).", "PBEsol single point of a clean slab, with the search for lower states, in the DFT code (48 atoms): 61 s on 16 vCPUs (AMD EPYC 9755).", "PBEsol states of a free atom in the DFT code (1 atoms): 100 s on 8 vCPUs (AMD EPYC).", "PBEsol points that settle a minimum, and its search for lower states, in the DFT code (49 atoms): 39 s on one H100.", "PBEsol points that settle a saddle, and its search for lower states, in the DFT code (49 atoms): 54 s on one H100.", "HSE06+D3(BJ) single point of a clean slab, with the search for lower states, in the DFT code (48 atoms): 33 s on one H100.", "HSE06+D3(BJ) states of a free atom in the DFT code (1 atoms): 517 s on 8 vCPUs (AMD EPYC).", "HSE06+D3(BJ) single point of a clean slab, for its band edges, in the DFT code (48 atoms): 9 s on one H100.", "HSE06+D3(BJ) single points, with the search for lower states, in the DFT code (49 atoms): 48 s on one H100."]}